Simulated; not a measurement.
{"formula": "Nb2VC2", "space_group": "C2/m", "property": "Bader charges", "method": {"name": "r²SCAN, with Bader's analysis of the density", "program": "our DFT code", "known_error": "In our tests on over 100 crystals, our DFT code's and VASP's mean charges of an element differed by 0.01 e in the median, and by about 0.3 e at most, in perchlorates, where our DFT code's match a calculation with all the electrons."}, "notes": ["Sites are numbered by element in the order of the structure's list, and are given only where an element's atoms differ by 0.05 e or more.", "A Bader charge is not an oxidation state: in a salt it's usually smaller, and in an alloy it also counts how the atoms share the space.", "Our own script averages the atoms' charges, and gives any maximum of the density on a bond between two like atoms of a non-metal or metalloid to those atoms.", "Electrons between the atoms, as in an electride, count as an atom's unless the density has a maximum there."], "structure": {"cell": {"a": 9.778, "b": 4.514, "c": 6.032, "beta": 113.43}, "sites": [["Nb", "4i", 0.0163, 0, 0.2618], ["Nb", "4i", 0.3282, 0, 0.9068], ["V", "4i", 0.3512, 0, 0.3999], ["C", "4i", 0.1685, 0, 0.0886], ["C", "4i", 0.4968, 0, 0.7409]], "relaxed_in": "r²SCAN", "starting_structure": "a calculated one from the Alexandria database"}, "values": {"mean_charges_e": {"Nb": 1.43, "V": 0.93, "C": -1.89}, "charges_of_unlike_sites_e": {"Nb1": 1.28, "Nb2": 1.57}, "mean_basin_volumes_Å3": {"Nb": 13.2, "V": 11.8, "C": 11.4}}, "ground_state": {"method": "r²SCAN", "program": "our DFT code", "energy_above_hull_meV_per_atom": 37, "magnetic_order": "none"}, "run_times": {"this_property": ["Our DFT code, r²SCAN single point with Bader charges (10 atoms, 784 k-points): 20 s on 16 vCPUs (AMD EPYC)."]}}